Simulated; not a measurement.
{"formula": "Sr3Pd3Ga", "space_group": "C2/m", "property": "orbital make-up of the electronic states", "method": {"name": "r²SCAN, with Löwdin's projections of the states", "program": "our DFT code", "known_error": "In our tests on 61 crystals, our DFT code and VASP agreed within 0.05 eV on a centre and 1 point on a share nine times in ten, but another choice of orbitals often changes a share by 10 to 60% of itself, and typically moves a centre by 0.1 eV, or by 0.3 for an early metal's d and 0.7 for a metal's p."}, "notes": ["Our DFT code projects the states on free atoms' orbitals, made orthogonal by Löwdin's method, and our own script averages over energy, so counts and shares are approximate.", "A shell's centre is the mean energy of the middle 80% of its filled states, over all its element's atoms, and its marks are the means around their 10% and 90% points. Its count includes its share of the bonds, so a formally empty shell has one too.", "Energies are from the Fermi level, and states are counted down to −12 eV, or −17 for Ga 4s and Ga 4p. A shell may have gaps between its marks, so its centre is a mean and needn't be a level. Weight in a distant band can pull a mark far out, and the centre too.", "Densities of states are of both spins, and are converged to about 5%, except beside narrow peaks and in dips. Those at the Fermi level are averaged over about 0.1 eV, so beside a steep edge they take in its tail.", "The rest of the states lies in shells that aren't named, such as most elements' outer s, or in no orbital, as between the atoms. Most metals' empty p shells aren't projected on, so their neighbours' counts and shares take in part of that weight.", "The empty d shell of Sr is projected on for the shares, and not for the counts.", "The d shell of Sr is wide enough to take in part of the neighbours' states, so its weight at the Fermi level can be too high."], "structure": {"cell": {"a": 11.393, "b": 4.411, "c": 15.293, "beta": 111.11}, "sites": [["Sr", "4i", 0.0256, 0, 0.3834], ["Sr", "4i", 0.101, 0, 0.9237], ["Sr", "4i", 0.2463, 0, 0.2301], ["Pd", "4i", 0.3528, 0, 0.46], ["Pd", "4i", 0.3916, 0, 0.9212], ["Pd", "4i", 0.4385, 0, 0.7557], ["Ga", "4i", 0.2589, 0, 0.5956]], "relaxed_in": "r²SCAN", "starting_structure": "a calculated one from the Alexandria database"}, "values": {"filled_shells": {"Pd 4d": {"electrons_per_atom": 9.6, "centre_eV": -2.81, "lower_mark_eV": -3.6, "upper_mark_eV": -1.8}, "Ga 4s": {"electrons_per_atom": 1.5, "centre_eV": -6.19, "lower_mark_eV": -7.8, "upper_mark_eV": -1.2}, "Ga 4p": {"electrons_per_atom": 2.3, "centre_eV": -2.52, "lower_mark_eV": -4.1, "upper_mark_eV": -0.3}}, "states_at_the_fermi_level_per_eV_per_atom": 0.42, "mean_states_per_eV_per_atom_in_ranges_from_the_fermi_level": {"−1.5 to 0 eV": 0.42, "−0.3 to 0 eV": 0.39, "0 to 0.3 eV": 0.39, "0 to 1.5 eV": 0.56}, "shares_at_the_fermi_level_percent": {"Sr 4d": 36, "Ga 4p": 23, "Pd 4d": 15, "Ga 4s": 2, "the rest": 25}, "states_at_the_fermi_level_per_eV_per_atom_of_its_element": {"Sr 4d": 0.35, "Pd 4d": 0.14, "Ga 4s": 0.06, "Ga 4p": 0.68}}, "ground_state": {"method": "r²SCAN", "program": "our DFT code", "energy_above_hull_meV_per_atom": 30, "magnetic_order": "none"}, "notes_on_the_results": {"notes": ["Within 1.5 eV of the Fermi level the density of states, per eV and atom and averaged over about 0.1 eV, is highest (0.69) at +1.20 eV. Within 1.5 eV of the Fermi level it is lowest (0.36) at +0.15 eV."]}, "run_times": {"this_property": ["Our DFT code, r²SCAN single point with density of states, 2 runs (14 atoms, 9×9×9 k-mesh, 16×16×16 k-mesh for the density of states): 4.7 to 4.8 min each on 16 vCPUs (AMD EPYC).", "Of these, the runs added for the analysis of the shells (methods run: r²SCAN) used 74 vCPU-minutes.", "Of these, the runs added for the analysis of the Fermi level (methods run: r²SCAN) used 76 vCPU-minutes.", "A calculation may also rest on runs that weren't added for it."]}}